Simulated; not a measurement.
{"formula": "BaH2", "space_group": "Pnma", "property": "phonon spectrum", "method": {"name": "harmonic phonons by finite displacements in r²SCAN", "program": "The DFT code for the forces and phonopy 4.13 for the interpolation, with our own scripts for the force constants and sums", "known_error": "In our tests of r²SCAN on insulators without moments, the highest optical frequency at Γ, without any longitudinal shift, was typically 1.3% from the measured one (91 crystals) and the entropy at 298 K 1.2% (62), with nine in ten within about 6 and 4%, but one soft polar mode was 30% too low."}, "notes": ["The force constants are from frozen waves at 9 distinct wavevectors, on a superlattice that is at least 15 Å across.", "The LO–TO splitting is from Born charges and ε∞ found by perturbation theory with r²SCAN.", "The optical frequencies at Γ are without the shift of the longitudinal modes.", "The sums over the modes are given whether or not the crystal survives to each temperature, and leave out anharmonicity and thermal expansion.", "An instability between the calculated wavevectors could be missed, as could a weak one to a uniform strain.", "The Debye temperature is that of a Debye spectrum with the same mean frequency, and can lie far from the usual one, which rests on the sound waves.", "The dispersion's lines are in the reciprocal axes of the conventional cell, and run from Γ up to the wave that doubles the primitive cell. A point with * is interpolated, which is least sure for the lowest branches, and can make a real mode imaginary. At ζ = 0 the longitudinal modes have their shift for that direction.", "Wavevectors q are in the reciprocal axes of the conventional cell.", "The remaining notes are on the crystal's structure and ground state.", "The gap in r²SCAN is typically 20 to 30% too narrow, by our tests."], "caution": "The crystal's structure or ground state is in some doubt; see the notes after the results.", "values": {"has_imaginary_modes": false, "highest_frequency_cm-1": 1027, "optical_frequencies_at_gamma_cm-1": [58, 68, 68, 84, 87, 92, 109, 112, 125, 500, 506, 526, 529, 546, 550, 569, 582, 586, 622, 623, 695, 705, 753, 772, 775, 806, 824, 843, 843, 856, 888, 945, 979], "highest_longitudinal_frequency_at_gamma_cm-1": 1027, "frequencies_at_zone_boundary_cm-1": {"q = (0, 0, 1/2)": [41, 41, 46, 46, 75, 75, 76, 76, 97, 97, 118, 118, 520, 520, 527, 527, 568, 568, 578, 578, 621, 621, 711, 711, 752, 752, 756, 756, 801, 801, 825, 825, 922, 922, 1008, 1008], "q = (1/2, 0, 0)": [46, 46, 46, 46, 65, 65, 73, 73, 86, 86, 124, 124, 506, 506, 519, 519, 567, 567, 569, 569, 600, 600, 704, 704, 764, 764, 788, 788, 839, 839, 852, 852, 897, 897, 977, 977], "q = (1/2, 0, 1/2)": [54, 54, 57, 57, 65, 65, 72, 72, 102, 102, 103, 103, 515, 515, 526, 526, 557, 557, 562, 562, 614, 614, 713, 713, 758, 758, 784, 784, 800, 800, 829, 829, 939, 939, 985, 985], "q = (1/2, 1/2, 0)": [61, 61, 61, 61, 92, 92, 92, 92, 116, 116, 116, 116, 519, 519, 519, 519, 560, 560, 560, 560, 616, 616, 616, 616, 758, 758, 758, 758, 829, 829, 829, 829, 939, 939, 939, 939], "q = (0, 1/2, 1/2)": [61, 61, 71, 71, 87, 87, 99, 99, 106, 106, 128, 128, 510, 510, 527, 527, 560, 560, 612, 612, 623, 623, 662, 662, 716, 716, 737, 737, 819, 819, 849, 849, 919, 919, 945, 945], "q = (1/2, 1/2, 1/2)": [69, 69, 69, 69, 78, 78, 78, 78, 123, 123, 123, 123, 517, 517, 517, 517, 559, 559, 559, 559, 616, 616, 616, 616, 758, 758, 758, 758, 838, 838, 838, 838, 936, 936, 936, 936], "q = (0, 1/2, 0)": [70, 70, 75, 75, 81, 81, 97, 97, 110, 110, 118, 118, 515, 515, 528, 528, 563, 563, 587, 587, 622, 622, 669, 669, 726, 726, 733, 733, 818, 818, 846, 846, 927, 927, 938, 938]}, "dispersion_cm-1": {"(ζ, 0, 0)": {"ζ = 0": [0, 0, 0, 58, 67, 68, 84, 87, 92, 109, 113, 125, 500, 524, 526, 529, 546, 550, 582, 586, 622, 623, 677, 695, 753, 772, 775, 806, 824, 843, 843, 856, 888, 914, 945, 987], "ζ = 1/4*": [25, 26, 41, 60, 62, 65, 75, 82, 83, 111, 119, 120, 501, 517, 522, 524, 551, 554, 583, 586, 598, 616, 687, 705, 757, 770, 779, 799, 831, 843, 846, 855, 889, 909, 958, 986], "ζ = 1/2": [46, 46, 46, 46, 65, 65, 73, 73, 86, 86, 124, 124, 506, 506, 519, 519, 567, 567, 569, 569, 600, 600, 704, 704, 764, 764, 788, 788, 839, 839, 852, 852, 897, 897, 977, 977]}, "(0, ζ, 0)": {"ζ = 0": [0, 0, 0, 58, 67, 68, 84, 87, 92, 109, 112, 125, 500, 506, 529, 546, 550, 569, 582, 586, 622, 623, 695, 705, 716, 753, 772, 775, 806, 843, 843, 856, 888, 945, 978, 979], "ζ = 1/4*": [38, 43, 61, 80, 82, 86, 89, 93, 100, 103, 109, 117, 500, 505, 537, 541, 557, 566, 587, 609, 615, 627, 654, 701, 708, 734, 756, 761, 801, 830, 842, 854, 920, 928, 949, 961], "ζ = 1/2": [70, 70, 75, 75, 81, 81, 97, 97, 110, 110, 118, 118, 515, 515, 528, 528, 563, 563, 587, 587, 622, 622, 669, 669, 726, 726, 733, 733, 818, 818, 846, 846, 927, 927, 938, 938]}, "(0, 0, ζ)": {"ζ = 0": [0, 0, 0, 58, 67, 68, 84, 87, 92, 109, 112, 125, 506, 526, 529, 546, 550, 569, 582, 586, 606, 623, 695, 705, 716, 753, 772, 775, 806, 824, 843, 843, 872, 945, 979, 1027], "ζ = 1/4*": [21, 23, 38, 54, 70, 70, 78, 82, 98, 106, 109, 124, 509, 525, 530, 537, 553, 572, 581, 582, 612, 623, 700, 715, 717, 752, 767, 783, 803, 812, 817, 838, 899, 937, 991, 1022], "ζ = 1/2": [41, 41, 46, 46, 75, 75, 76, 76, 97, 97, 118, 118, 520, 520, 527, 527, 568, 568, 578, 578, 621, 621, 711, 711, 752, 752, 756, 756, 801, 801, 825, 825, 922, 922, 1008, 1008]}}, "density_of_states": {"bin_width_cm-1": 100, "percent_of_modes": [24, 9, 0, 0, 0, 22, 11, 12, 11, 11, 0]}, "mean_frequency_cm-1": 501, "mean_frequency_by_element_cm-1": {"Ba": 86, "H": 708}, "debye_temperature_of_the_mean_frequency_K": 961, "widest_gap_cm-1": 372, "branch_groups": [{"branches": 12, "range_cm-1": [0, 128], "kinetic_energy_percent": {"Ba": 99}}, {"branches": 24, "range_cm-1": [500, 1027], "kinetic_energy_percent": {"H": 100}}], "zero_point_energy_meV_per_atom": 93.2, "vibrational_free_energy_meV_per_atom": {"50 K": 93, "100 K": 90, "200 K": 78, "298 K": 61, "600 K": -21, "1000 K": -180}, "vibrational_entropy_J_per_K_mol_atoms": {"50 K": 3.3, "100 K": 7.8, "200 K": 14.0, "298 K": 19.3, "600 K": 32.3, "1000 K": 43.8}, "isochoric_heat_capacity_J_per_K_mol_atoms": {"50 K": 5.3, "100 K": 7.5, "200 K": 11.2, "298 K": 15.2, "600 K": 21.4, "1000 K": 23.5}, "isochoric_specific_heat_at_298_K_J_per_g_K": 0.327, "mean_on_site_force_constant_N_per_m": {"Ba": 83, "H": 31}, "rms_displacement_along_one_axis_at_298_K_Å": {"Ba": 0.108, "H": 0.183}, "rms_displacement_along_one_axis_at_0_K_Å": {"Ba": 0.041, "H": 0.159}, "rms_displacement_by_axis_at_298_K_Å": {"Ba": {"a": 0.111, "b": 0.105, "c": 0.108}, "H": {"a": 0.186, "b": 0.181, "c": 0.182}}}, "measured": ["Measured: heat capacity 46 J/(mol K) (298 K).", "Measured: heat capacity 46 J/(mol K), or 15.3 J/(K·mol of atoms) (298 K).", "Measured: standard entropy 63 J/(mol K) (298 K).", "Measured: standard entropy 15.4 cal/(mol K) (298 K)."], "structure": {"cell": {"a": 6.806, "b": 4.147, "c": 7.867}, "sites": [["Ba", "4c", 0.2394, 0.25, 0.1136], ["H", "4c", 0.3545, 0.25, 0.4292], ["H", "4c", 0.4712, 0.25, 0.8197]], "relaxed_in": "r²SCAN", "starting_structure": "a measured one from the Crystallography Open Database"}, "ground_state": {"method": "r²SCAN", "program": "dft", "energy_above_hull_meV_per_atom": 0, "magnetic_order": "none"}, "notes_on_the_results": {"notes": ["The zone's boundary is listed only where a wave doubles the cell. The softest mode there has 99% of its kinetic energy on Ba, and moves the atoms mostly along b. Ba moves furthest.", "The remaining notes are on the crystal's structure and ground state.", "Learned potentials relaxed some other structures of this formula and put them higher, and DFT didn't calculate them, so one may still be lower."]}, "run_times": {"this_property": ["r²SCAN single point, 13 runs (12 atoms, 64 k-points): 10 to 17 s each on 4 vCPUs (AMD EPYC), summing to 2.9 min.", "r²SCAN single point, 56 runs: from 7 s (24 atoms, 32 k-points) to 20 s (48 atoms, 16 k-points) on 16 vCPUs, summing to 11 min.", "r²SCAN DFPT permittivity and Born charges with their ground state (12 atoms, 54 k-points, further k-points of its own for the field's response): 9 s on 16 vCPUs (AMD EPYC).", "phonopy, phonon spectrum and thermal properties from given force constants (12 atoms): 4 s on 4 vCPUs (Intel Xeon).", "phonopy, phonon density of states from given force constants (12 atoms): 2 s on 4 vCPUs (Intel Xeon).", "phonopy, phonon dispersion from given force constants (12 atoms): 1 s on 4 vCPUs (Intel Xeon).", "Together these used 3.2 vCPU-hours."]}}